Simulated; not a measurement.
{"series": "XPS lines: the dangling bond left at site 156 in a stack of Si₃N₄ on the polar faces of Al₀.₂₅Ga₀.₇₅N, and in stacks of the same bonding, by the channel's share of Al", "what_changes": "the channel's share of Al. The atom with the hole differs too, as each member says", "about": "These values are gathered from the members' own records, and the series may have further members that aren't given here. A pair of members is compared in the methods that have both. The methods disagree on it if two put it in opposite orders, each by more than any stated margin, and it's otherwise too close to tell if one is within that margin. Signs are counted likewise. A percentage is null where the mean size is within the margin. Agreement between methods doesn't show that they're right.", "quantities": [{"quantity": "the change that the defect makes in an atom's N 1s binding energy, in eV, with the defect in charge +1", "methods_and_checks": [{"for": ["0%: a dangling bond on N, backed by two Si and one Ga (built at H156), 1.3 Å into the amorphous Si₃N₄ from interface 1: N155, 0.0 Å from the defect's centre, with bonds to two Si and one Ga", "0%: a dangling bond on N, backed by two Si and one Ga (built at H156), 1.3 Å into the amorphous Si₃N₄ from interface 1: N272, 2.7 Å from the defect's centre, with bonds to two Si, one Ga and one N"], "about": "XPS binding energies by ΔSCF in VASP 6.6.1, with plane waves to 420 eV and PAW potentials, in the screened hybrid HSE06, the meta-GGA r²SCAN and the GGA PBEsol, each self-consistent. A binding energy is the total energy with one core electron taken from one atom, less the ground state's, with the atoms held. The valence electrons relax about the hole. The hole is spherical and has no spin, and the other core electrons are frozen, so there are no multiplets, spin–orbit splittings, satellites or widths. The structures were relaxed beforehand in our DFT code's HSE06. The runs have the one k-point (¼, ¼, ¼). The electron leaves the cell, and the hole's periodic images are removed by this study's own solution of Komsa and Pasquarello's model, with the layers' calculated optical permittivities. That leaves a lone hole at its nearest interface, with the thick layer on each side going on for ever, and with any layer of under 8.5 Å between them as it is. No layer has free carriers. The defect has the lowest form that a search found near its site, from starts that were built by rule or proposed by learned potentials. It's named as it was built, and its bonds show what it became. Only a few of the added and near atoms have a hole. Most near ones were picked for a bond to an added atom or for the largest change of their potential in our DFT code, so they aren't typical. Each charge has the spin that a search for lower electronic states found in our DFT code, and keeps it with the hole. Of the charges that stayed at the defect, those given are up to three that HSE06 has lowest as the Fermi level crosses the gap of GaN, with the one at its top, and the neutral one of a bare O vacancy. None under −4 was tried, and those over +4 only for some impurities and added protons. The defect's own images are removed by that model too, with static permittivities, and its cell is lined up with the clean stack at the far atoms. Each binding energy is calculated as a difference from the same line in a gas, and put on an absolute scale by the measured N 1s at 405.56 eV in NH₃ (as given in Huang, J. Chem. Theory Comput., 20, 7990, 2024). A shift uses no measured value. The valence edge of GaN is its bulk's, at the layer's middle in the clean stack, in each functional's own bands, and a crystal's includes spin–orbit coupling. Its distance from this cell's last filled level is our DFT code's, with r²SCAN's for PBEsol. A measurement from the Fermi level is higher by that level's height over the edge. Against measurements, this study's HSE06 values (r²SCAN's at metals) were off on average by 0.32 eV (28.4%) in 55 shifts of atoms at interfaces or defects (with the right sign in 50 of the 51 of 0.3 eV or more), 0.33 eV (12.1%) in 16 shifts between layers (with the right sign in 16 of the 16 of 0.3 eV or more) and 0.42 eV (42% of a typical shift of 1 eV) in 38 lines counted from another element's or from a metal's Fermi level. Our marks are 25% with nine right signs in ten for each of the first two groups, and 0.5 eV for the third. By those, the first misses. Without GeO₂'s values, whose miss led us to change Ge's PAW file, the first group was 0.29 eV (26.6%) off, and the first misses. 49 more measured values have no calculated one. A measured peak's assignment to a bonding is itself often inferred, and some were measured on another shell, as Ga's and Ge's 3d. As a test of the frozen core, HSE06's shifts between gas molecules were set against all-electron ΔSCF in PySCF: N 1s was, on average over 5 shifts, 0.07 eV (2%) off. Each value is one atom's, in one small model, and atoms of one bonding differ by a few tenths of an eV in a glass. The core is frozen but for the hole."}, {"for": ["25%: a dangling bond on N, backed by two Si and one Ga (built at H156), 1.3 Å into the amorphous Si₃N₄ from interface 1: N155, 0.0 Å from the defect's centre, with bonds to two Si and one Ga", "25%: a dangling bond on N, backed by two Si and one Ga (built at H156), 1.3 Å into the amorphous Si₃N₄ from interface 1: N272, 2.7 Å from the defect's centre, with bonds to two Si, one Ga and one N"], "about": "XPS binding energies by ΔSCF in VASP 6.6.1, with plane waves to 420 eV and PAW potentials, in the screened hybrid HSE06, the meta-GGA r²SCAN and the GGA PBEsol, each self-consistent. A binding energy is the total energy with one core electron taken from one atom, less the ground state's, with the atoms held. The valence electrons relax about the hole. The hole is spherical and has no spin, and the other core electrons are frozen, so there are no multiplets, spin–orbit splittings, satellites or widths. The structures were relaxed beforehand in our DFT code's HSE06. The runs have the one k-point (¼, ¼, ¼). The electron leaves the cell, and the hole's periodic images are removed by this study's own solution of Komsa and Pasquarello's model, with the layers' calculated optical permittivities. That leaves a lone hole at its nearest interface, with the thick layer on each side going on for ever, and with any layer of under 8.5 Å between them as it is. No layer has free carriers. The defect has the lowest form that a search found near its site, from starts that were built by rule or proposed by learned potentials. It's named as it was built, and its bonds show what it became. Only a few of the added and near atoms have a hole. Most near ones were picked for a bond to an added atom or for the largest change of their potential in our DFT code, so they aren't typical. Each charge has the spin that a search for lower electronic states found in our DFT code, and keeps it with the hole. Of the charges that stayed at the defect, those given are up to three that HSE06 has lowest as the Fermi level crosses the gap of Al₀.₂₅Ga₀.₇₅N, with the one at its top, and the neutral one of a bare O vacancy. None under −4 was tried, and those over +4 only for some impurities and added protons. The defect's own images are removed by that model too, with static permittivities, and its cell is lined up with the clean stack at the far atoms. Each binding energy is calculated as a difference from the same line in a gas, and put on an absolute scale by the measured N 1s at 405.56 eV in NH₃ (as given in Huang, J. Chem. Theory Comput., 20, 7990, 2024). A shift uses no measured value. The valence edge of Al₀.₂₅Ga₀.₇₅N is its bulk's, at the layer's middle in the clean stack, in each functional's own bands, and a crystal's includes spin–orbit coupling. Its distance from this cell's last filled level is our DFT code's, with r²SCAN's for PBEsol. A measurement from the Fermi level is higher by that level's height over the edge. Against measurements, this study's HSE06 values (r²SCAN's at metals) were off on average by 0.32 eV (28.4%) in 55 shifts of atoms at interfaces or defects (with the right sign in 50 of the 51 of 0.3 eV or more), 0.33 eV (12.1%) in 16 shifts between layers (with the right sign in 16 of the 16 of 0.3 eV or more) and 0.42 eV (42% of a typical shift of 1 eV) in 38 lines counted from another element's or from a metal's Fermi level. Our marks are 25% with nine right signs in ten for each of the first two groups, and 0.5 eV for the third. By those, the first misses. Without GeO₂'s values, whose miss led us to change Ge's PAW file, the first group was 0.29 eV (26.6%) off, and the first misses. 49 more measured values have no calculated one. A measured peak's assignment to a bonding is itself often inferred, and some were measured on another shell, as Ga's and Ge's 3d. As a test of the frozen core, HSE06's shifts between gas molecules were set against all-electron ΔSCF in PySCF: N 1s was, on average over 5 shifts, 0.07 eV (2%) off. Each value is one atom's, in one small model, and atoms of one bonding differ by a few tenths of an eV in a glass. The core is frozen but for the hole."}], "members": [{"member": "0%: a dangling bond on N, backed by two Si and one Ga (built at H156), 1.3 Å into the amorphous Si₃N₄ from interface 1: N155, 0.0 Å from the defect's centre, with bonds to two Si and one Ga", "note": "With the defect in charge +1, some of its carriers may lie in one of the stack's own traps, and not on the defect; 4 bonds beyond the defect's own atoms have formed or broken, so the changes include a rearrangement of the stack."}, {"member": "0%: a dangling bond on N, backed by two Si and one Ga (built at H156), 1.3 Å into the amorphous Si₃N₄ from interface 1: N272, 2.7 Å from the defect's centre, with bonds to two Si, one Ga and one N", "note": "With the defect in charge +1, some of its carriers may lie in one of the stack's own traps, and not on the defect; 4 bonds beyond the defect's own atoms have formed or broken, so the changes include a rearrangement of the stack."}, {"member": "25%: a dangling bond on N, backed by two Si and one Ga (built at H156), 1.3 Å into the amorphous Si₃N₄ from interface 1: N155, 0.0 Å from the defect's centre, with bonds to two Si and one Ga", "note": "With the defect in charge +1, some of its carriers may lie in one of the stack's own traps, and not on the defect; 4 bonds beyond the defect's own atoms have formed or broken, so the changes include a rearrangement of the stack."}, {"member": "25%: a dangling bond on N, backed by two Si and one Ga (built at H156), 1.3 Å into the amorphous Si₃N₄ from interface 1: N272, 2.7 Å from the defect's centre, with bonds to two Si, one Ga and one N", "note": "With the defect in charge +1, some of its carriers may lie in one of the stack's own traps, and not on the defect; 4 bonds beyond the defect's own atoms have formed or broken, so the changes include a rearrangement of the stack."}]}, {"quantity": "the change that the defect makes in an atom's N 1s binding energy, in eV, with the defect in charge 0", "methods_and_checks": [{"for": ["0%: a dangling bond on N, backed by two Si and one Ga (built at H156), 1.3 Å into the amorphous Si₃N₄ from interface 1: N155, 0.0 Å from the defect's centre, with bonds to two Si and one Ga", "0%: a dangling bond on N, backed by two Si and one Ga (built at H156), 1.3 Å into the amorphous Si₃N₄ from interface 1: N272, 2.8 Å from the defect's centre, with bonds to two Si and one Ga"], "about": "XPS binding energies by ΔSCF in VASP 6.6.1, with plane waves to 420 eV and PAW potentials, in the screened hybrid HSE06, the meta-GGA r²SCAN and the GGA PBEsol, each self-consistent. A binding energy is the total energy with one core electron taken from one atom, less the ground state's, with the atoms held. The valence electrons relax about the hole. The hole is spherical and has no spin, and the other core electrons are frozen, so there are no multiplets, spin–orbit splittings, satellites or widths. The structures were relaxed beforehand in our DFT code's HSE06. The runs have the one k-point (¼, ¼, ¼). The electron leaves the cell, and the hole's periodic images are removed by this study's own solution of Komsa and Pasquarello's model, with the layers' calculated optical permittivities. That leaves a lone hole at its nearest interface, with the thick layer on each side going on for ever, and with any layer of under 8.5 Å between them as it is. No layer has free carriers. The defect has the lowest form that a search found near its site, from starts that were built by rule or proposed by learned potentials. It's named as it was built, and its bonds show what it became. Only a few of the added and near atoms have a hole. Most near ones were picked for a bond to an added atom or for the largest change of their potential in our DFT code, so they aren't typical. Each charge has the spin that a search for lower electronic states found in our DFT code, and keeps it with the hole. Of the charges that stayed at the defect, those given are up to three that HSE06 has lowest as the Fermi level crosses the gap of GaN, with the one at its top, and the neutral one of a bare O vacancy. None under −4 was tried, and those over +4 only for some impurities and added protons. The defect's own images are removed by that model too, with static permittivities, and its cell is lined up with the clean stack at the far atoms. Each binding energy is calculated as a difference from the same line in a gas, and put on an absolute scale by the measured N 1s at 405.56 eV in NH₃ (as given in Huang, J. Chem. Theory Comput., 20, 7990, 2024). A shift uses no measured value. The valence edge of GaN is its bulk's, at the layer's middle in the clean stack, in each functional's own bands, and a crystal's includes spin–orbit coupling. Its distance from this cell's last filled level is our DFT code's, with r²SCAN's for PBEsol. A measurement from the Fermi level is higher by that level's height over the edge. Against measurements, this study's HSE06 values (r²SCAN's at metals) were off on average by 0.32 eV (28.4%) in 55 shifts of atoms at interfaces or defects (with the right sign in 50 of the 51 of 0.3 eV or more), 0.33 eV (12.1%) in 16 shifts between layers (with the right sign in 16 of the 16 of 0.3 eV or more) and 0.42 eV (42% of a typical shift of 1 eV) in 38 lines counted from another element's or from a metal's Fermi level. Our marks are 25% with nine right signs in ten for each of the first two groups, and 0.5 eV for the third. By those, the first misses. Without GeO₂'s values, whose miss led us to change Ge's PAW file, the first group was 0.29 eV (26.6%) off, and the first misses. 49 more measured values have no calculated one. A measured peak's assignment to a bonding is itself often inferred, and some were measured on another shell, as Ga's and Ge's 3d. As a test of the frozen core, HSE06's shifts between gas molecules were set against all-electron ΔSCF in PySCF: N 1s was, on average over 5 shifts, 0.07 eV (2%) off. Each value is one atom's, in one small model, and atoms of one bonding differ by a few tenths of an eV in a glass. The core is frozen but for the hole."}, {"for": ["25%: a dangling bond on N, backed by two Si and one Ga (built at H156), 1.3 Å into the amorphous Si₃N₄ from interface 1: N155, 0.0 Å from the defect's centre, with bonds to two Si and one Ga", "25%: a dangling bond on N, backed by two Si and one Ga (built at H156), 1.3 Å into the amorphous Si₃N₄ from interface 1: N272, 2.8 Å from the defect's centre, with bonds to two Si and one Ga"], "about": "XPS binding energies by ΔSCF in VASP 6.6.1, with plane waves to 420 eV and PAW potentials, in the screened hybrid HSE06, the meta-GGA r²SCAN and the GGA PBEsol, each self-consistent. A binding energy is the total energy with one core electron taken from one atom, less the ground state's, with the atoms held. The valence electrons relax about the hole. The hole is spherical and has no spin, and the other core electrons are frozen, so there are no multiplets, spin–orbit splittings, satellites or widths. The structures were relaxed beforehand in our DFT code's HSE06. The runs have the one k-point (¼, ¼, ¼). The electron leaves the cell, and the hole's periodic images are removed by this study's own solution of Komsa and Pasquarello's model, with the layers' calculated optical permittivities. That leaves a lone hole at its nearest interface, with the thick layer on each side going on for ever, and with any layer of under 8.5 Å between them as it is. No layer has free carriers. The defect has the lowest form that a search found near its site, from starts that were built by rule or proposed by learned potentials. It's named as it was built, and its bonds show what it became. Only a few of the added and near atoms have a hole. Most near ones were picked for a bond to an added atom or for the largest change of their potential in our DFT code, so they aren't typical. Each charge has the spin that a search for lower electronic states found in our DFT code, and keeps it with the hole. Of the charges that stayed at the defect, those given are up to three that HSE06 has lowest as the Fermi level crosses the gap of Al₀.₂₅Ga₀.₇₅N, with the one at its top, and the neutral one of a bare O vacancy. None under −4 was tried, and those over +4 only for some impurities and added protons. The defect's own images are removed by that model too, with static permittivities, and its cell is lined up with the clean stack at the far atoms. Each binding energy is calculated as a difference from the same line in a gas, and put on an absolute scale by the measured N 1s at 405.56 eV in NH₃ (as given in Huang, J. Chem. Theory Comput., 20, 7990, 2024). A shift uses no measured value. The valence edge of Al₀.₂₅Ga₀.₇₅N is its bulk's, at the layer's middle in the clean stack, in each functional's own bands, and a crystal's includes spin–orbit coupling. Its distance from this cell's last filled level is our DFT code's, with r²SCAN's for PBEsol. A measurement from the Fermi level is higher by that level's height over the edge. Against measurements, this study's HSE06 values (r²SCAN's at metals) were off on average by 0.32 eV (28.4%) in 55 shifts of atoms at interfaces or defects (with the right sign in 50 of the 51 of 0.3 eV or more), 0.33 eV (12.1%) in 16 shifts between layers (with the right sign in 16 of the 16 of 0.3 eV or more) and 0.42 eV (42% of a typical shift of 1 eV) in 38 lines counted from another element's or from a metal's Fermi level. Our marks are 25% with nine right signs in ten for each of the first two groups, and 0.5 eV for the third. By those, the first misses. Without GeO₂'s values, whose miss led us to change Ge's PAW file, the first group was 0.29 eV (26.6%) off, and the first misses. 49 more measured values have no calculated one. A measured peak's assignment to a bonding is itself often inferred, and some were measured on another shell, as Ga's and Ge's 3d. As a test of the frozen core, HSE06's shifts between gas molecules were set against all-electron ΔSCF in PySCF: N 1s was, on average over 5 shifts, 0.07 eV (2%) off. Each value is one atom's, in one small model, and atoms of one bonding differ by a few tenths of an eV in a glass. The core is frozen but for the hole."}], "members": [{"member": "0%: a dangling bond on N, backed by two Si and one Ga (built at H156), 1.3 Å into the amorphous Si₃N₄ from interface 1: N155, 0.0 Å from the defect's centre, with bonds to two Si and one Ga", "note": "With the defect in charge 0, the carrier's largest share is on N278, to which the missing atom wasn't bonded; some of its carriers may lie in one of the stack's own traps, and not on the defect."}, {"member": "0%: a dangling bond on N, backed by two Si and one Ga (built at H156), 1.3 Å into the amorphous Si₃N₄ from interface 1: N272, 2.8 Å from the defect's centre, with bonds to two Si and one Ga", "note": "With the defect in charge 0, the carrier's largest share is on N278, to which the missing atom wasn't bonded; some of its carriers may lie in one of the stack's own traps, and not on the defect.", "HSE06": -0.01, "r²SCAN": -0.04}, {"member": "25%: a dangling bond on N, backed by two Si and one Ga (built at H156), 1.3 Å into the amorphous Si₃N₄ from interface 1: N155, 0.0 Å from the defect's centre, with bonds to two Si and one Ga", "note": "With the defect in charge 0, the carrier's largest share is on N278, to which the missing atom wasn't bonded; some of its carriers may lie in one of the stack's own traps, and not on the defect."}, {"member": "25%: a dangling bond on N, backed by two Si and one Ga (built at H156), 1.3 Å into the amorphous Si₃N₄ from interface 1: N272, 2.8 Å from the defect's centre, with bonds to two Si and one Ga", "note": "With the defect in charge 0, the carrier's largest share is on N278, to which the missing atom wasn't bonded; some of its carriers may lie in one of the stack's own traps, and not on the defect.", "HSE06": -0.03, "r²SCAN": -0.04}]}, {"quantity": "the change that the defect makes in an atom's N 1s binding energy, in eV, with the defect in charge −1", "methods_and_checks": [{"for": ["0%: a dangling bond on N, backed by two Si and one Ga (built at H156), 1.3 Å into the amorphous Si₃N₄ from interface 1: N155, 0.0 Å from the defect's centre, with bonds to two Si and one Ga", "0%: a dangling bond on N, backed by two Si and one Ga (built at H156), 1.3 Å into the amorphous Si₃N₄ from interface 1: N272, 2.9 Å from the defect's centre, with bonds to two Si and one Ga"], "about": "XPS binding energies by ΔSCF in VASP 6.6.1, with plane waves to 420 eV and PAW potentials, in the screened hybrid HSE06, the meta-GGA r²SCAN and the GGA PBEsol, each self-consistent. A binding energy is the total energy with one core electron taken from one atom, less the ground state's, with the atoms held. The valence electrons relax about the hole. The hole is spherical and has no spin, and the other core electrons are frozen, so there are no multiplets, spin–orbit splittings, satellites or widths. The structures were relaxed beforehand in our DFT code's HSE06. The runs have the one k-point (¼, ¼, ¼). The electron leaves the cell, and the hole's periodic images are removed by this study's own solution of Komsa and Pasquarello's model, with the layers' calculated optical permittivities. That leaves a lone hole at its nearest interface, with the thick layer on each side going on for ever, and with any layer of under 8.5 Å between them as it is. No layer has free carriers. The defect has the lowest form that a search found near its site, from starts that were built by rule or proposed by learned potentials. It's named as it was built, and its bonds show what it became. Only a few of the added and near atoms have a hole. Most near ones were picked for a bond to an added atom or for the largest change of their potential in our DFT code, so they aren't typical. Each charge has the spin that a search for lower electronic states found in our DFT code, and keeps it with the hole. Of the charges that stayed at the defect, those given are up to three that HSE06 has lowest as the Fermi level crosses the gap of GaN, with the one at its top, and the neutral one of a bare O vacancy. None under −4 was tried, and those over +4 only for some impurities and added protons. The defect's own images are removed by that model too, with static permittivities, and its cell is lined up with the clean stack at the far atoms. Each binding energy is calculated as a difference from the same line in a gas, and put on an absolute scale by the measured N 1s at 405.56 eV in NH₃ (as given in Huang, J. Chem. Theory Comput., 20, 7990, 2024). A shift uses no measured value. The valence edge of GaN is its bulk's, at the layer's middle in the clean stack, in each functional's own bands, and a crystal's includes spin–orbit coupling. Its distance from this cell's last filled level is our DFT code's, with r²SCAN's for PBEsol. A measurement from the Fermi level is higher by that level's height over the edge. Against measurements, this study's HSE06 values (r²SCAN's at metals) were off on average by 0.32 eV (28.4%) in 55 shifts of atoms at interfaces or defects (with the right sign in 50 of the 51 of 0.3 eV or more), 0.33 eV (12.1%) in 16 shifts between layers (with the right sign in 16 of the 16 of 0.3 eV or more) and 0.42 eV (42% of a typical shift of 1 eV) in 38 lines counted from another element's or from a metal's Fermi level. Our marks are 25% with nine right signs in ten for each of the first two groups, and 0.5 eV for the third. By those, the first misses. Without GeO₂'s values, whose miss led us to change Ge's PAW file, the first group was 0.29 eV (26.6%) off, and the first misses. 49 more measured values have no calculated one. A measured peak's assignment to a bonding is itself often inferred, and some were measured on another shell, as Ga's and Ge's 3d. As a test of the frozen core, HSE06's shifts between gas molecules were set against all-electron ΔSCF in PySCF: N 1s was, on average over 5 shifts, 0.07 eV (2%) off. Each value is one atom's, in one small model, and atoms of one bonding differ by a few tenths of an eV in a glass. The core is frozen but for the hole."}, {"for": ["25%: a dangling bond on N, backed by two Si and one Ga (built at H156), 1.3 Å into the amorphous Si₃N₄ from interface 1: N155, 0.0 Å from the defect's centre, with bonds to two Si and one Ga", "25%: a dangling bond on N, backed by two Si and one Ga (built at H156), 1.3 Å into the amorphous Si₃N₄ from interface 1: N272, 2.9 Å from the defect's centre, with bonds to two Si and one Ga"], "about": "XPS binding energies by ΔSCF in VASP 6.6.1, with plane waves to 420 eV and PAW potentials, in the screened hybrid HSE06, the meta-GGA r²SCAN and the GGA PBEsol, each self-consistent. A binding energy is the total energy with one core electron taken from one atom, less the ground state's, with the atoms held. The valence electrons relax about the hole. The hole is spherical and has no spin, and the other core electrons are frozen, so there are no multiplets, spin–orbit splittings, satellites or widths. The structures were relaxed beforehand in our DFT code's HSE06. The runs have the one k-point (¼, ¼, ¼). The electron leaves the cell, and the hole's periodic images are removed by this study's own solution of Komsa and Pasquarello's model, with the layers' calculated optical permittivities. That leaves a lone hole at its nearest interface, with the thick layer on each side going on for ever, and with any layer of under 8.5 Å between them as it is. No layer has free carriers. The defect has the lowest form that a search found near its site, from starts that were built by rule or proposed by learned potentials. It's named as it was built, and its bonds show what it became. Only a few of the added and near atoms have a hole. Most near ones were picked for a bond to an added atom or for the largest change of their potential in our DFT code, so they aren't typical. Each charge has the spin that a search for lower electronic states found in our DFT code, and keeps it with the hole. Of the charges that stayed at the defect, those given are up to three that HSE06 has lowest as the Fermi level crosses the gap of Al₀.₂₅Ga₀.₇₅N, with the one at its top, and the neutral one of a bare O vacancy. None under −4 was tried, and those over +4 only for some impurities and added protons. The defect's own images are removed by that model too, with static permittivities, and its cell is lined up with the clean stack at the far atoms. Each binding energy is calculated as a difference from the same line in a gas, and put on an absolute scale by the measured N 1s at 405.56 eV in NH₃ (as given in Huang, J. Chem. Theory Comput., 20, 7990, 2024). A shift uses no measured value. The valence edge of Al₀.₂₅Ga₀.₇₅N is its bulk's, at the layer's middle in the clean stack, in each functional's own bands, and a crystal's includes spin–orbit coupling. Its distance from this cell's last filled level is our DFT code's, with r²SCAN's for PBEsol. A measurement from the Fermi level is higher by that level's height over the edge. Against measurements, this study's HSE06 values (r²SCAN's at metals) were off on average by 0.32 eV (28.4%) in 55 shifts of atoms at interfaces or defects (with the right sign in 50 of the 51 of 0.3 eV or more), 0.33 eV (12.1%) in 16 shifts between layers (with the right sign in 16 of the 16 of 0.3 eV or more) and 0.42 eV (42% of a typical shift of 1 eV) in 38 lines counted from another element's or from a metal's Fermi level. Our marks are 25% with nine right signs in ten for each of the first two groups, and 0.5 eV for the third. By those, the first misses. Without GeO₂'s values, whose miss led us to change Ge's PAW file, the first group was 0.29 eV (26.6%) off, and the first misses. 49 more measured values have no calculated one. A measured peak's assignment to a bonding is itself often inferred, and some were measured on another shell, as Ga's and Ge's 3d. As a test of the frozen core, HSE06's shifts between gas molecules were set against all-electron ΔSCF in PySCF: N 1s was, on average over 5 shifts, 0.07 eV (2%) off. Each value is one atom's, in one small model, and atoms of one bonding differ by a few tenths of an eV in a glass. The core is frozen but for the hole."}], "members": [{"member": "0%: a dangling bond on N, backed by two Si and one Ga (built at H156), 1.3 Å into the amorphous Si₃N₄ from interface 1: N155, 0.0 Å from the defect's centre, with bonds to two Si and one Ga", "HSE06": -2.09, "r²SCAN": -2.06, "PBEsol": -1.9}, {"member": "0%: a dangling bond on N, backed by two Si and one Ga (built at H156), 1.3 Å into the amorphous Si₃N₄ from interface 1: N272, 2.9 Å from the defect's centre, with bonds to two Si and one Ga", "HSE06": -0.57, "r²SCAN": -0.55, "PBEsol": -0.52}, {"member": "25%: a dangling bond on N, backed by two Si and one Ga (built at H156), 1.3 Å into the amorphous Si₃N₄ from interface 1: N155, 0.0 Å from the defect's centre, with bonds to two Si and one Ga", "HSE06": -2.12, "r²SCAN": -2.09, "PBEsol": -1.93}, {"member": "25%: a dangling bond on N, backed by two Si and one Ga (built at H156), 1.3 Å into the amorphous Si₃N₄ from interface 1: N272, 2.9 Å from the defect's centre, with bonds to two Si and one Ga", "HSE06": -0.58, "r²SCAN": -0.56, "PBEsol": -0.52}], "agreement": {"margin": 0.1, "all methods": {"on_each_member's_sign": {"agree": 4, "disagree": 0}, "on_each_pair's_order": {"agree": 4, "disagree": 0, "too_close_to_tell": 2}}, "r²SCAN against HSE06": {"on_each_member's_sign": {"agree": 4, "disagree": 0}, "on_each_pair's_order": {"agree": 4, "disagree": 0, "too_close_to_tell": 2}, "mean_difference": 0.025, "mean_absolute_difference_as_percent_of_the_mean_size": 1.9, "mean_absolute_difference_in_changes_between_members_as_percent_of_their_mean_size": 0.6}, "PBEsol against HSE06": {"on_each_member's_sign": {"agree": 4, "disagree": 0}, "on_each_pair's_order": {"agree": 4, "disagree": 0, "too_close_to_tell": 2}, "mean_difference": 0.122, "mean_absolute_difference_as_percent_of_the_mean_size": 9.1, "mean_absolute_difference_in_changes_between_members_as_percent_of_their_mean_size": 8.9}}}]}